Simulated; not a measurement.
{"formula": "Rh4SiP", "space_group": "R-3m", "property": "optical response and colour of a metal", "method": {"name": "r²SCAN", "program": "dft", "known_error": "In our tests on 21 metals, its reflectance near 633 nm missed the measured one by 4 percentage points in the median, but by 19 to 28 in copper, TiN and AuAl₂, and in an earlier test by 38 in VN."}, "notes": ["The spectrum is that of independent particles, without local fields or spin–orbit coupling. The free electrons' damping isn't calculated, but taken as 0.1 eV. The transitions between bands are smeared by 0.1 eV, and their lifetimes, which would smooth peaks and dips, are left out.", "A reflectance is a flat surface's at normal incidence, and the colour is that of its mirror reflection in daylight. They and ε are means over polarisations. The film is free-standing and has that mean ε, and the sunlight is AM1.5G. The sphere is far smaller than the wavelength, and a value for a range is a mean over photon energy. The dip is the lowest clear local minimum from 390 to 750 nm, and its place is only rough.", "The lowest plasmon is taken as the first energy at which ε₁ rises through zero with an ε₂ under 2, or under 5 if that zero is sharp. The strongest peak of energy loss can lie far higher. Over 8 eV ε₁ often grazes zero, so the plasmon can be many eV wide, and another zero could have counted. Its energy hasn't been tested against measurement."], "structure": {"cell": {"a": 3.924, "c": 19.105}, "sites": [["Rh", "6c", 0, 0, 0.127], ["Rh", "6c", 0, 0, 0.3771], ["Si", "3a", 0, 0, 0], ["P", "3b", 0, 0, 0.5]], "relaxed_in": "r²SCAN", "starting_structure": "a guess, made by putting other elements into another crystal's structure, and relaxing or resizing it with learned potentials"}, "values": {"unscreened_plasma_energy_of_free_electrons_eV": 7.05, "least_unscreened_plasma_energy_over_polarisations_eV": 6.95, "polarisation_of_plasmon_and_onset": "none, as they are those of the mean ε", "lowest_plasmon_eV": 22.29, "interband_onset_eV": null, "reflectance_percent": {"450 nm": 55, "550 nm": 50, "633 nm": 49, "650 nm": 54}, "permittivity_at_633_nm": {"ε1": -2.9, "ε2": 9.8}, "dip_in_reflectance": {"wavelength_nm": 610, "reflectance_percent": 46}, "interband_ε2": {"0.5 eV": 51, "0.75 eV": 24, "1 eV": 16, "1.25 eV": 14, "1.5 eV": 11, "2 eV": 9.7, "3 eV": 6.6, "5 eV": 10}, "plasmonic_quality_−ε1/ε2_at_633_nm": 0.3, "colour_CIELAB": {"L*": 76, "a*": -1, "b*": -4, "C*": 4}, "sunlight_absorbed_by_an_opaque_piece_percent": 33, "daylight_through_a_10_nm_film_percent": 32, "width_of_hyperbolic_range_eV": 0.0, "absorption_of_a_small_sphere_in_water_um2_per_um3": {"400 to 700 nm": 25, "700 to 1350 nm": 5.2}, "mean_interband_ε2_from_800_to_2500_nm": 20}, "ground_state": {"method": "r²SCAN", "program": "dft", "energy_above_hull_meV_per_atom": 0, "magnetic_order": "none"}, "notes_on_the_results": {"notes": ["The free electrons' plasma energy is 7.05 eV (6.9 across c and 7.2 along c). The mean ε₁ first rises through zero at 3.16 eV, but with an ε₂ of 5.9 that is too damped to count as a plasmon. The lowest zero that is sharp, or has little loss, is the plasmon at 22.29 eV.", "Up to 8 eV, the mean ε₂ of the transitions between bands has local peaks of 14 at 2.4 eV and 12 at 4.6 eV. It is already over 1 at 0.3 eV, the lowest energy that is looked at, so no onset is given. A clear window, in which it stays under 1 just above the plasmon, is looked for only where the plasmon lies under 5 eV.", "Between 0.5 and 5 eV, a small sphere of it in water absorbs with its most prominent peak at 3.05 eV, where its cross-section for each volume is 46 μm² per μm³ and ε is −1.7 + 6.4i for the polarisation that absorbs most. The sphere's plasmon needs ε₁ near −3.5 and a small ε₂.", "From 4.75 eV to 4.81 eV, ε₁ is negative for one polarisation and positive for another. But to count as hyperbolic it has to be larger in size than ε₂ in both, and no such range is 0.05 eV wide. Within that stretch it comes nearest at 4.76 eV, where ε is 0.13 + 11i across c and −0.13 + 11i along c."]}, "run_times": {"this_property": ["r²SCAN single point with independent-particle optics (6 atoms, 864 k-points, 47 empty bands): 16 min on 4 vCPUs (AMD EPYC)."]}}